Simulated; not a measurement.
{"formula": "La3IrIn5", "space_group": "P-62m", "property": "electric field gradients and quadrupole couplings", "method": {"name": "r²SCAN", "program": "dft", "known_error": "These runs use's own PAW data, which differ from the ground state's."}, "notes": ["The gradients are for atoms at rest. Vzz is the tensor's principal value of largest size. A coupling is the size of eQVzz/h, for the isotope's tabulated quadrupole moment Q (Stone, IAEA, INDC(NDS)-0833, 2021). A site's number counts its element's sites in the structure's order.", "Spin–orbit coupling is left out, which can move the gradients at and beside Ir and In. In our tests it moved some heavy elements' by next to nothing, and Bi's in Bi₂Se₃ by over half.", "At La, In1 and In2, a coarser mesh of k-points may change the gradient by up to a quarter, or by 0.04 × 10²¹ V/m² where it is small."], "structure": {"cell": {"a": 7.674, "c": 4.734}, "sites": [["La", "3f", 0.3858, 0, 0], ["Ir", "1a", 0, 0, 0], ["In", "2d", "1/3", "2/3", 0.5], ["In", "3g", 0.7676, 0, 0.5]], "relaxed_in": "r²SCAN", "starting_structure": "a guess, made by putting other elements into another crystal's structure, and relaxing or resizing it with learned potentials"}, "values": {"sites": {"La": {"Vzz_1e21_V_per_m2": -5.47, "asymmetry": 0.01, "isotope": "139La", "quadrupole_coupling_size_MHz": 27.2, "highest_NQR_line_MHz": 5.84}, "Ir": {"Vzz_1e21_V_per_m2": -5.85, "asymmetry": 0.0, "Vzz_axis": "along c", "isotope": "191Ir", "quadrupole_coupling_size_MHz": 115, "highest_NQR_line_MHz": 57.7}, "In1": {"Vzz_1e21_V_per_m2": -17.2, "asymmetry": 0.0, "isotope": "115In", "quadrupole_coupling_size_MHz": 320, "highest_NQR_line_MHz": 53.4}, "In2": {"Vzz_1e21_V_per_m2": -9.36, "asymmetry": 0.56, "isotope": "115In", "quadrupole_coupling_size_MHz": 175, "highest_NQR_line_MHz": 28.4}}}, "ground_state": {"method": "r²SCAN", "program": "dft", "energy_above_hull_meV_per_atom": 0, "magnetic_order": "none"}, "notes_on_the_results": {"notes": ["By Löwdin's projections in the DFT code, Ir's d orbitals hold 8.05 electrons, and dxy + dx²−y² − (dxz + dyz)/2 − dz² is +0.12, with z along the axis of Vzz. These counts move charge from anions to cations, so they compare only between sites with like neighbours, and to about 0.03 electron. A positive imbalance makes Vzz more positive, but uneven p orbitals, which aren't counted, often outweigh it.", "The gradient at Ir is less sure than the known error says."]}, "run_times": {"this_property": ["r²SCAN single point with electric field gradients (9 atoms, 2,057 k-points): 4.1 min on 4 vCPUs (Intel Xeon).", "r²SCAN single point with electric field gradients on a coarser k-mesh as a check (9 atoms, 1,134 k-points): 46 s on 4 vCPUs (Intel Xeon).", "r²SCAN single point (9 atoms, 539 k-points): 41 s on 4 vCPUs (AMD EPYC).", "Together these used 22 vCPU-minutes."]}}